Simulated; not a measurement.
{"formula": "BaMg3Ni", "space_group": "Pm-3m", "property": "optical response and colour of a metal", "method": {"name": "r²SCAN", "program": "dft", "known_error": "In our tests on 21 metals, its reflectance near 633 nm missed the measured one by 4 percentage points in the median, but by 19 to 28 in copper, TiN and AuAl₂, and in an earlier test by 38 in VN."}, "notes": ["The spectrum is that of independent particles, without local fields or spin–orbit coupling. The free electrons' damping isn't calculated, but taken as 0.1 eV. The transitions between bands are smeared by 0.1 eV, and their lifetimes, which would smooth peaks and dips, are left out.", "A reflectance is a flat surface's at normal incidence, and the colour is that of its mirror reflection in daylight. They and ε are means over polarisations. The film is free-standing and has that mean ε, and the sunlight is AM1.5G. The sphere is far smaller than the wavelength, and a value for a range is a mean over photon energy.", "These are the figures of the magnetic order that is given, and can change much with that order. The plasma energy and colour can be far off if the moments are false.", "The lowest plasmon is taken as the first energy at which ε₁ rises through zero with an ε₂ under 2, or under 5 if that zero is sharp. The strongest peak of energy loss can lie far higher. Over 8 eV ε₁ often grazes zero, so the plasmon can be many eV wide, and another zero could have counted. Its energy hasn't been tested against measurement.", "The remaining notes are on the crystal's structure and ground state.", "r²SCAN can give a metal moments that are too large, or that the real one lacks, and can choose the wrong order."], "values": {"unscreened_plasma_energy_of_free_electrons_eV": 3.35, "lowest_plasmon_eV": 9.73, "interband_onset_eV": null, "reflectance_percent": {"450 nm": 53, "550 nm": 50, "633 nm": 47, "650 nm": 45}, "permittivity_at_633_nm": {"ε1": 7.5, "ε2": 17}, "interband_ε2": {"0.5 eV": 19, "0.75 eV": 15, "1 eV": 7.8, "1.25 eV": 10, "1.5 eV": 11, "2 eV": 18, "3 eV": 13, "5 eV": 3.4}, "colour_CIELAB": {"L*": 76, "a*": -1, "b*": -3, "C*": 3}, "sunlight_absorbed_by_an_opaque_piece_percent": 51, "daylight_through_a_10_nm_film_percent": 25, "absorption_of_a_small_sphere_in_water_um2_per_um3": {"400 to 700 nm": 16, "700 to 1350 nm": 8.6}, "mean_interband_ε2_from_800_to_2500_nm": 12}, "structure": {"cell": {"a": 5.059}, "sites": [["Ba", "1a", 0, 0, 0], ["Mg", "3c", 0, 0.5, 0.5], ["Ni", "1b", 0.5, 0.5, 0.5]], "relaxed_in": "r²SCAN", "starting_structure": "a calculated one from the Alexandria database"}, "ground_state": {"method": "r²SCAN", "program": "dft", "energy_above_hull_meV_per_atom": 64, "magnetic_order": "ferromagnetic"}, "notes_on_the_results": {"notes": ["The mean ε₁ first rises through zero at 1.07 eV, but with an ε₂ of 8.6 that is too damped to count as a plasmon. The lowest zero that is sharp, or has little loss, is the plasmon at 9.73 eV.", "Up to 8 eV, the mean ε₂ of the transitions between bands has a local peak of 19 at 2.1 eV. It is already over 1 at 0.3 eV, the lowest energy that is looked at, so no onset is given. A clear window, in which it stays under 1 just above the plasmon, is looked for only where the plasmon lies under 5 eV.", "Between 0.5 and 5 eV, a small sphere of it in water absorbs with its most prominent peak at 1.03 eV, where its cross-section for each volume is 12 μm² per μm³ and ε is −2.1 + 8.7i. By 5 eV that cross-section has risen further, to 151. The sphere's plasmon needs ε₁ near −3.5 and a small ε₂."]}, "run_times": {"this_property": ["r²SCAN single point with independent-particle optics (5 atoms, 686 k-points, 77 bands, k·p interpolation between the k-points, spin-polarised): 49 s on 4 vCPUs (AMD EPYC)."]}}